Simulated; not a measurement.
{"formula": "Sc5Pt4Au", "space_group": "P4/mmm", "property": "electric field gradients and quadrupole couplings", "method": {"name": "r²SCAN", "program": "dft", "known_error": "These runs use's own PAW data, which differ from the ground state's."}, "notes": ["The gradients are for atoms at rest. Vzz is the tensor's principal value of largest size. A coupling is the size of eQVzz/h, for the isotope's tabulated quadrupole moment Q (Stone, IAEA, INDC(NDS)-0833, 2021). A site's number counts its element's sites in the structure's order.", "Spin–orbit coupling is left out, which can move the gradients at and beside Pt and Au. In our tests it moved some heavy elements' by next to nothing, and Bi's in Bi₂Se₃ by over half."], "caution": "Some of these results are doubtful; see the notes after them.", "values": {"sites": {"Sc1": {"Vzz_1e21_V_per_m2": 0.5, "asymmetry": 0.0, "isotope": "45Sc", "quadrupole_coupling_size_MHz": 2.66, "highest_NQR_line_MHz": 0.569}, "Sc2": {"Vzz_1e21_V_per_m2": 0.37, "asymmetry": 0.0, "isotope": "45Sc", "quadrupole_coupling_size_MHz": 1.99, "highest_NQR_line_MHz": 0.426}, "Sc3": {"Vzz_1e21_V_per_m2": -0.14, "asymmetry": 0.0, "isotope": "45Sc", "quadrupole_coupling_size_MHz": 0.763, "highest_NQR_line_MHz": 0.163}, "Pt1": {"Vzz_1e21_V_per_m2": -2.52, "asymmetry": 0.0}, "Pt2": {"Vzz_1e21_V_per_m2": null}, "Au": {"Vzz_1e21_V_per_m2": 5.12, "asymmetry": 0.0, "Vzz_axis": "along c", "isotope": "197Au", "quadrupole_coupling_size_MHz": 67.7, "highest_NQR_line_MHz": 33.8}}}, "structure": {"cell": {"a": 3.309, "c": 16.473}, "sites": [["Sc", "1a", 0, 0, 0], ["Sc", "2g", 0, 0, 0.196], ["Sc", "2g", 0, 0, 0.3928], ["Pt", "2h", 0.5, 0.5, 0.0979], ["Pt", "2h", 0.5, 0.5, 0.2948], ["Au", "1d", 0.5, 0.5, 0.5]], "relaxed_in": "r²SCAN", "starting_structure": "a calculated one from the Alexandria database"}, "ground_state": {"method": "r²SCAN", "program": "dft", "energy_above_hull_meV_per_atom": 12, "magnetic_order": "none"}, "notes_on_the_results": {"notes": ["In 10²¹ V/m², Vzz comes out as −0.37 (asymmetry 0.00) at Pt2. That isn't given as a value, since it changes much with the k-points.", "By Löwdin's projections in the DFT code, Au's d orbitals hold 9.61 electrons, and dxy + dx²−y² − (dxz + dyz)/2 − dz² is 0.00, with z along the axis of Vzz. These counts move charge from anions to cations, so they compare only between sites with like neighbours, and to about 0.03 electron. A positive imbalance makes Vzz more positive, but uneven p orbitals, which aren't counted, often outweigh it.", "The gradient at Pt1 is what is left of large parts that cancel.", "The gradient at Au is less sure than the known error says. Those of linear gold(I) were 11 to 38% too small, and those of square-planar gold(III) up to 1.9 mm/s off, most of all where the measured one is near zero.", "At Sc1, Sc2, Sc3 and Pt1, a coarser mesh of k-points may change the gradient by up to a quarter, or by 0.04 × 10²¹ V/m² where it is small.", "We haven't compared a gradient at Pt1 with measurement, so the known error doesn't cover it."]}, "run_times": {"this_property": ["r²SCAN single point with electric field gradients (10 atoms, 2,352 k-points): 86 s on 4 vCPUs (Intel Xeon).", "r²SCAN single point with electric field gradients on a coarser k-mesh as a check (10 atoms, 1,024 k-points): 81 s on 4 vCPUs (Intel Xeon).", "r²SCAN single point (10 atoms, 484 k-points): 24 s on 4 vCPUs (AMD EPYC).", "Together these used 13 vCPU-minutes."]}}